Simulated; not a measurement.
{"formula": "BaCd2As2", "space_group": "P-3m1", "property": "point defect", "of": {"defect": "La on Ba's site"}, "method": {"name": "HSE06 supercell at one k-point, with the atoms held where r²SCAN+rVV10 left them after a search in PBEsol, and corrected for its size", "program": "VASP 6.6.1, with our DFT code for the band gap and the permittivities, and pydefect 0.10.1 for the correction"}, "notes": ["Charges from +1 to −1 were calculated, in a supercell of 50 atoms whose images lie 11.0 Å apart. There, at one mean-value k-point, away from Γ, VASP relaxed ten defect structures with PBEsol, and then, with r²SCAN+rVV10, the best at each charge that the defect held. A relaxation stops, often at its first step in the second functional, once it is predicted to gain under 4 meV more in the first or 8 meV in the second, and that gain is counted. One that runs out of steps may have up to 50 meV left. The size correction (after Kumagai and Oba) uses a static permittivity of 19 to 23 by axis.", "Only the nearest neighbours are listed, so longer bonds may be left out.", "A shallow level's depth isn't the hybrid's own, since the model takes its mass and permittivity from the study in r²SCAN."], "caution": "Some of these results are doubtful; see the notes after them.", "values": {"host_band_gap_eV": 0.98, "stable_charges": [1, 0], "transition_levels": [{"charges": "+1/0", "above_valence_band_eV": 0.98, "below_conduction_band_eV": 0.0, "kind": "shallow donor"}]}, "structure": {"cell": {"a": 4.521, "c": 7.688}, "sites": [["Ba", "1a", 0, 0, 0], ["Cd", "2d", "1/3", "2/3", 0.3708], ["As", "2d", "1/3", "2/3", 0.7367]], "relaxed_in": "r²SCAN+rVV10", "starting_structure": "a calculated one from the Materials Project"}, "ground_state": {"method": "r²SCAN+rVV10", "program": "our DFT code", "energy_above_hull_meV_per_atom": 0, "magnetic_order": "none"}, "notes_on_the_results": {"notes": ["VASP then ran HSE06 on two of the defect's structures and on the perfect cell, with the atoms held. Those are the states that were stable in r²SCAN or might become so, with any other spin that lay lowest in PBEsol but that neither of the two could hold, and the hybrid hasn't tested any other charge. The valence-band top is the perfect cell's highest level, moved by r²SCAN's step from its k-point to the true top, and the gap of 1.0 eV is HSE06's by our DFT code.", "As the Fermi level rises through the gap, the defect's charge goes from +1 to 0. (+1/0) is shallow: no deeper state of its electron was found, and a hydrogen-like model with a calculated band mass of 0.12 free-electron masses binds it by under 0.01 eV. No negative state was found to be stable in the gap.", "Counting from the valence-band top, the study from r²SCAN+rVV10's energies, in the same gap, has (+1/0) shallow, under 0.01 eV from the conduction-band bottom by a hydrogen-like model.", "At a charge of +1, it has 6 As at 3.16 Å and 6 Cd at 3.85 Å, where Ba had 6 As at 3.30 Å and 6 Cd at 3.86 Å.", "In HSE06 some of the charge is in a band at a charge of 0, so that state is left out.", "Where La has a partly filled d or f shell, its levels are less sure, since its structures and spins come from semilocal functionals, and a hybrid too can misplace such a shell. At a charge of −1 the extra electrons spread widely from each of the search's usual starting structures that settled in PBEsol, whose conduction band lies too low. So four distorted starting structures were relaxed again at a k-point where that band lies 0.64 eV higher. None gave a settled structure with those electrons localised in the gap. A DX centre isn't ruled out.", "These further numbers aren't settled. A state at a charge of 0 isn't counted, since some of the charge is in a band. If it is counted, then by HSE06's own states, at +1 and 0, (+1/0) lies 0.18 eV inside the conduction band. The energy of so spread an electron depends on the cell. At its one k-point, the perfect crystal's lowest empty level lies 0.36 eV above the conduction-band bottom, and the electron gains up to 0.10 eV by exchange with itself.", "The remaining notes are on the crystal's structure and ground state.", "Learned potentials relaxed some other structures of this formula and put them higher, and DFT didn't calculate them, so one may still be lower.", "At its size, the gap in r²SCAN+rVV10 is typically 20 to 40% too narrow, by our tests, and can be under half the real one."], "on_the_method": {"known_error": "Twenty donors' levels were 0.13 eV from measured ones on average, but the eight deeper than 0.1 eV were 0.3 off and the worst 1.2."}}, "run_times": {"this_property": ["Our DFT code, r²SCAN single point, 2 runs (5 atoms): 4 s (75 k-points) and 6 s (320 k-points) on 4 vCPUs (AMD EPYC).", "Our DFT code, r²SCAN single point with band energies, 5 runs (5 atoms, 196 k-points): from 5 s (bands at 6 k-points) to 11 s (bands at 118 k-points) on 4 vCPUs (AMD EPYC), summing to 35 s.", "Our DFT code, HSE06 single point with band energies (5 atoms, 144 k-points, bands at 1 k-point): 22 s on 16 vCPUs (AMD EPYC).", "Our DFT code, r²SCAN single point with band energies (5 atoms, 196 k-points, bands at 4 k-points): 13 s on 4 vCPUs (Intel Xeon).", "Our DFT code, r²SCAN DFPT Γ-point phonons, permittivity and Born charges with their ground state (5 atoms, 320 k-points, 845-point k-mesh for the density and further k-points of its own for the field's response): 42 s on 16 vCPUs (AMD EPYC).", "pydefect, finite-size charge corrections, 10 runs: 2 to 3 s each on 4 vCPUs, summing to 23 s.", "Its runs, timed or not, include those on the perfect crystal, and the semilocal search for the defect's structures."]}}